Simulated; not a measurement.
{"formula": "Ba3Au3In8", "space_group": "Immm", "property": "plasma frequency and Fermi velocity", "method": {"name": "r²SCAN", "program": "The DFT code and BoltzTraP2 26.3.1", "known_error": "In our tests on 28 metals, its plasma frequencies missed the measured ones by 13% in the median and were mostly too high, most of all in the magnets Fe and FeSn, at 1.7 and 2.6 times the measured."}, "notes": ["BoltzTraP2 interpolated the bands from 662 irreducible k-points. The sums over the Fermi surface are at 300 K, without spin–orbit coupling. The plasma frequency is Drude's, unscreened. All electrons are taken to have one mean free path λ, which isn't calculated. Correlations that make electrons heavier are left out."], "values": {"plasma_frequency_eV": 3.1, "rms_fermi_velocity_1e5_m_per_s": 5.0, "resistivity_times_mean_free_path_1e-16_ohm_m2": 28.0, "lowest_plasma_frequency_eV": 2.94, "highest_plasma_frequency_eV": 3.21, "resistivity_times_mean_free_path_along_best_axis_1e-16_ohm_m2": 26.5, "resistivity_times_mean_free_path_along_worst_axis_1e-16_ohm_m2": 30.7}, "structure": {"cell": {"a": 4.901, "b": 11.681, "c": 13.698}, "sites": [["Ba", "2a", 0, 0, 0], ["Ba", "4i", 0, 0, 0.3336], ["Au", "2d", 0.5, 0, 0.5], ["Au", "4h", 0, 0.2493, 0.5], ["In", "8l", 0, 0.2822, 0.1166], ["In", "8l", 0, 0.3677, 0.3243]], "relaxed_in": "r²SCAN", "starting_structure": "a calculated one from the Alexandria database"}, "ground_state": {"method": "r²SCAN", "program": "dft", "energy_above_hull_meV_per_atom": 83, "magnetic_order": "none"}, "notes_on_the_results": {"notes": ["The plasma frequency is 3.21 eV along a, 3.14 along c and 2.94 along b, with a root mean square of 3.10. On their own k-mesh, these sums have 0.41 states per eV and atom at the Fermi level.", "The resistivity times λ is 26.5 × 10⁻¹⁶ Ω m² along a, 27.0 along c and 30.7 along b, with a harmonic mean of 28.0."]}, "run_times": {"this_property": ["r²SCAN single point with band energies, 7 runs (14 atoms, 135 k-points): from 16 s (bands at 44 k-points) to 77 s (bands at 320 k-points) on 16 vCPUs (Intel Xeon), summing to 5.8 min.", "BoltzTraP2, band interpolation and Boltzmann transport, 4 runs (14 atoms, 8 bands): from 4 s (244 irreducible k-points) to 7 s (114 irreducible k-points) on 4 vCPUs (AMD EPYC), summing to 21 s.", "Together these used 94 vCPU-minutes."]}}